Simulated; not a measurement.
{"formula": "SnSe", "space_group": "Pnma", "property": "Raman spectrum", "method": {"name": "harmonic modes at Γ, from force constants by displacements in r²SCAN+rVV10, and Born charges and Raman tensors by perturbation theory in r²SCAN, with Placzek's formula for a powder's areas at 532 nm and 300 K, off resonance", "program": "The DFT code, with our own scripts for the modes, their symmetries and their areas", "known_error": "In our tests on 40 insulators, half of 110 measured Raman lines were met within 1.4%, and nine in ten within 7%; the line of largest area was the one that is measured strongest in 8 of 10 crystals (whose spectra we took from memory), and no efficiency was set against a measured one."}, "notes": ["Strongest means of largest area. Widths aren't calculated, and a narrow line may stand taller.", "The values leave out spin–orbit coupling."], "caution": "Some of these results are doubtful; see the notes after them.", "structure": {"cell": {"a": 11.528, "b": 4.121, "c": 4.576}, "sites": [["Sn", "4c", 0.1179, 0.25, 0.1161], ["Se", "4c", 0.3536, 0.25, 0.0145]], "relaxed_in": "r²SCAN+rVV10", "starting_structure": "a calculated one from the Materials Project"}, "values": {"lines_allowed_by_symmetry": 12, "strongest_line_cm-1": 151, "strongest_line_percent_of_area": 49, "strongest_line_efficiency_1e-9_per_cm_per_sr": 84000, "total_efficiency_1e-9_per_cm_per_sr": 170000, "lines": [{"frequency_cm-1": 35, "symmetry": "Ag", "area_percent_of_strongest": null, "kinetic_energy_and_motion": "Sn 69%, Se 31%"}, {"frequency_cm-1": 58, "symmetry": "B1g", "area_percent_of_strongest": 19, "kinetic_energy_and_motion": "Sn 82%, Se 18%"}, {"frequency_cm-1": 70, "symmetry": "Ag", "area_percent_of_strongest": 25, "kinetic_energy_and_motion": "Sn 64%, Se 36%"}, {"frequency_cm-1": 125, "symmetry": "B3g", "area_percent_of_strongest": 45, "kinetic_energy_and_motion": "Se 63%, Sn 37%; stretches Sn–Se"}, {"frequency_cm-1": 151, "symmetry": "Ag", "area_percent_of_strongest": 100, "kinetic_energy_and_motion": "Sn 52%, Se 48%; stretches Sn–Se"}, {"frequency_cm-1": 151, "symmetry": "Ag", "area_percent_of_strongest": 12, "kinetic_energy_and_motion": "Se 85%; stretches Sn–Se"}, {"frequency_cm-1": 193, "symmetry": "B2g", "area_percent_of_strongest": "<1", "kinetic_energy_and_motion": "Se 65%, Sn 35%; stretches Sn–Se"}], "other_lines_cm-1": [35, 54, 76, 141, 160], "optical_modes_by_where_symmetry_allows_them": {"Raman": "4Ag + 2B1g + 4B2g + 2B3g", "infrared": "3B1u + B2u + 3B3u", "neither Raman nor infrared": "2Au"}, "mean_electronic_permittivity": 15.09}, "measured": ["Measured: electronic permittivity 18 (single crystal, along b, 295 K, far-infrared reflectance).", "Measured: electronic permittivity 16 (single crystal, along c, 295 K, far-infrared reflectance)."], "ground_state": {"method": "r²SCAN+rVV10", "program": "dft", "energy_above_hull_meV_per_atom": 0, "magnetic_order": "none"}, "notes_on_the_results": {"notes": ["Of the 12 lines, 7 are described in full. What is described has about 98% of the area, and takes in every line above 50 cm⁻¹ that has 3% of the strongest one's area or more.", "Its lines under 50 cm⁻¹ aren't counted among the strongest, in the shares or in the efficiencies. They lie close to the laser's own line, and their areas go nearly as the inverse square of an unsure frequency. As calculated, and in percent of the strongest line above 50 cm⁻¹, those areas are 23 at 35 and 8 at 35 cm⁻¹.", "This crystal's measured lines, matched by symmetry and order, are from Sriv et al. (arXiv:2007.09362).", "The Raman tensors hadn't quite settled with the k-points and the real-space grids. The DFT code bounds their error by 17% of the largest entry, and a strength goes as their square.", "With a least direct gap of only 1.13 eV in r²SCAN+rVV10, the Raman strengths are rough, and in our test a gap of 1.2 eV gave ZnO the wrong strongest line. They grow fast as a gap narrows, so any error in the gap shows in them, and a laser of 2.33 eV that is near the real gap, or above it, gives other strengths, by resonance.", "A separate calculation of its harmonic spectrum, by frozen waves, found no imaginary mode at its own wavevectors.", "The remaining notes are on the crystal's structure and ground state.", "At its size, the gap in r²SCAN+rVV10 is typically 20 to 40% too narrow, by our tests, and can be under half the real one."]}, "run_times": {"this_property": ["r²SCAN+rVV10 finite-difference Γ-point phonons with their ground state (8 atoms, 100 k-points): 4.2 min on 16 vCPUs (Intel Xeon).", "r²SCAN DFPT permittivity and Born charges with their ground state (8 atoms, 100 k-points, 1,008-point k-mesh for the field's response in a reduced basis): 3.1 min on 16 vCPUs (Intel Xeon).", "r²SCAN DFPT Raman tensors and χ⁽²⁾ with their ground state, 2 runs (8 atoms, 1,008-point k-mesh for the field's response in a reduced basis): 21 min (168 k-points) and 42 min (60 k-points) on 16 vCPUs.", "Together these used 19 vCPU-hours."]}}